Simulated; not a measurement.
{"formula": "Hf2Ni2InBi", "space_group": "I-42d", "property": "lattice thermal conductivity", "of": {"temperature_K": 600}, "method": {"name": "the phonons' Boltzmann equation with three-phonon, four-phonon and isotope scattering, and wave-like tunnelling between branches, on forces from r²SCAN", "program": "The DFT code, phono3py 4.13 and FourPhonon 1.3, with our own scripts for the force constants", "known_error": "In our test of r²SCAN near 300 K on 44 crystals that are bonded in three dimensions, it lay typically 13% above single crystals' measured values and 50% above polycrystals', and one in ten was off by a factor of 2."}, "notes": ["The crystal is taken as perfectly ordered, and any mixing of its elements on one kind of site, as in a solid solution, would usually lower the conductivity, and greatly if their masses differ widely.", "The conductivity is a mean over directions, for the perfect lattice as it is at 0 K, whether or not that survives to this temperature.", "The force constants were fitted to the forces in 118 randomly displaced supercells, with Born charges found by perturbation theory with r²SCAN.", "The strongest bonds set the cubic forces' share, which says little of a loosely held atom.", "The carriers' medians are weighted by the heat that each mode carries, and that of the free path needn't be the product of the other two. These medians follow whichever modes still carry the heat, so more scattering can raise them.", "Branches are counted from the lowest at each wavevector.", "The phonons' mesh has 810 wavevectors, and a listed mode's share of the heat is that of all its equivalent wavevectors together. The modes nearest Γ also stand for the longer waves that the mesh misses, so their shares, and those of the lowest frequencies, depend on the mesh.", "Tunnelling between branches is in the conductivity, and is left out of the shares of the heat and of the medians.", "Wavevectors q are in the reciprocal axes of the conventional cell.", "The vibrations are calculated without spin–orbit coupling, which can shift them with such heavy atoms.", "The remaining notes are on the crystal's structure and ground state.", "Without spin–orbit coupling, the gap in r²SCAN of a compound of Pb, Bi or Po can be far wider than the real one, as it is in PbTe and Bi₂Te₃."], "structure": {"cell": {"a": 6.136, "c": 12.3}, "sites": [["Hf", "8c", 0, 0, 0.2438], ["Ni", "8d", 0.2511, 0.25, 0.125], ["In", "4a", 0, 0, 0], ["Bi", "4b", 0, 0, 0.5]], "relaxed_in": "r²SCAN", "starting_structure": "a calculated one from the Open Quantum Materials Database"}, "values": {"conductivity_W_per_m_K": 6.2, "conductivity_by_axis_W_per_m_K": {"a": 6.3, "b": 6.3, "c": 5.8}, "isotopically_pure_conductivity_W_per_m_K": 6.2, "conductivity_in_100_nm_grains_W_per_m_K": 4.2, "conductivity_by_axis_within_one_100_nm_grain_W_per_m_K": {"a": 4.4, "b": 4.4, "c": 3.9}, "frequency_below_which_heat_is_carried_in_100_nm_grains_cm-1": {"50%": 70, "90%": 115}, "percent_of_heat_by_the_lowest_three_branches_in_100_nm_grains": 58, "lattice_thermal_diffusivity_mm2_per_s": 2.9, "isochoric_heat_capacity_MJ_per_m3_K": 2.12, "heat_carriers": {"median_free_path_nm": 36, "median_speed_km_per_s": 2.3, "median_lifetime_ps": 13, "percent_of_heat_capacity_that_carries_half_the_heat": 1.6}, "frequency_below_which_heat_is_carried_cm-1": {"50%": 56, "90%": 109}, "percent_of_heat_by_frequency_cm-1": {"0 to 40": 32, "40 to 60": 24, "60 to 80": 14, "80 to 100": 15, "100 to 120": 9, "120 to 140": 3, "over 140": 3}, "percent_of_heat_by_branch": {"1": 22, "2": 21, "3": 26, "4": 2, "5": 2, "6": 3, "7 to 36": 24}, "modes_that_carry_the_most_heat": [{"branch": 3, "at": "q = (1/9, 0, 1/5)", "equivalent_wavevectors": 8, "frequency_cm-1": 35, "speed_km_per_s": 4.3, "lifetime_ps": 59, "percent_of_heat": 5.1}, {"branch": 3, "at": "q = (1/9, 0, 0)", "equivalent_wavevectors": 4, "frequency_cm-1": 28, "speed_km_per_s": 4.5, "lifetime_ps": 61, "percent_of_heat": 3.6}, {"branch": 3, "at": "q = (1/9, 1/9, 1/5)", "equivalent_wavevectors": 8, "frequency_cm-1": 44, "speed_km_per_s": 4.2, "lifetime_ps": 44, "percent_of_heat": 3.2}, {"branch": 3, "at": "q = (1/9, 1/9, 0)", "equivalent_wavevectors": 4, "frequency_cm-1": 37, "speed_km_per_s": 4.3, "lifetime_ps": 51, "percent_of_heat": 2.3}, {"branch": 3, "at": "q = (0, 0, 1/5)", "equivalent_wavevectors": 2, "frequency_cm-1": 24, "speed_km_per_s": 4.5, "lifetime_ps": 67, "percent_of_heat": 1.7}, {"branch": 3, "at": "q = (2/9, 1/9, 1/5)", "equivalent_wavevectors": 16, "frequency_cm-1": 63, "speed_km_per_s": 4.0, "lifetime_ps": 12, "percent_of_heat": 1.4}, {"branch": 1, "at": "q = (2/9, 1/9, 1/5)", "equivalent_wavevectors": 16, "frequency_cm-1": 36, "speed_km_per_s": 2.3, "lifetime_ps": 31, "percent_of_heat": 1.2}, {"branch": 2, "at": "q = (1/9, 0, 1/5)", "equivalent_wavevectors": 8, "frequency_cm-1": 22, "speed_km_per_s": 2.7, "lifetime_ps": 36, "percent_of_heat": 1.2}], "heat_capacity_weighted_anharmonic_linewidth_percent_of_frequency": 1.5, "cubic_forces_at_classical_thermal_displacements_percent_of_harmonic": 18, "four_phonon_percent_of_heat_carrying_phonons_scattering": 7, "tunnelling_percent_of_conductivity": 5}, "ground_state": {"method": "r²SCAN", "program": "dft", "energy_above_hull_meV_per_atom": 0, "magnetic_order": "none"}, "notes_on_the_results": {"notes": ["The conductivity would be 8% higher without four-phonon scattering, and 1% lower in the relaxation-time approximation.", "Our own correction for the longest sound waves, which phono3py's mesh samples poorly, gives 9% of the conductivity.", "The grains' walls are taken to scatter every phonon. The conductivity in grains includes 0.33 W/(m K) of tunnelling, which was calculated again with the walls' scattering added to the modes' widths. The values by axis within one grain include tunnelling.", "Tunnelling isn't calculated again for the mean values without four-phonon scattering and with one isotope of each element, but is held at 0.33 W/(m K).", "By the fitted force constants, the lowest optical mode at Γ is 75 cm⁻¹, moving the atoms mostly along c, with 54% of its kinetic energy on Hf, 35% on Bi and 11% on In; and the lowest mode of the waves that double the cell, at the zone-boundary point q = (0, 0, 1), is 58 cm⁻¹, moving the atoms mostly perpendicular to c, with 43% of its kinetic energy on Hf, 36% on Bi, 11% on In and 10% on Ni. A mode can be low because its atoms are heavy, so these shares needn't show which atom is held most loosely.", "A separate calculation of its harmonic spectrum, by frozen waves, found no imaginary mode at its own wavevectors."]}, "run_times": {"this_property": ["Drawing of randomly displaced supercells: 1 s on 4 vCPUs (Intel Xeon).", "r²SCAN single point, 122 runs: from 24 s (36 atoms, 32 k-points) to 4.8 min (60 atoms, 60 k-points) on 16 vCPUs, summing to 3.7 h.", "r²SCAN DFPT permittivity and Born charges with their ground state (12 atoms, 200 k-points, further k-points of its own for the field's response): 2.5 min on 16 vCPUs (Intel Xeon).", "phono3py and FourPhonon, phonon Boltzmann transport with three-phonon scattering and randomly sampled four-phonon processes, after a fit of force constants to given forces (12 atoms, 810 three-phonon q-points): 3.7 min on 16 vCPUs (AMD EPYC).", "Together these used 60 vCPU-hours."]}}